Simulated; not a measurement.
{"material": "amorphous Al₇₀Hf₃₀ oxynitride with 32% N", "nominal_atomic_percent": {"Al": 28.9, "Hf": 12.38, "N": 18.79, "O": 39.93}, "how_its_cells_were_made": "The learned potential PET-MAD-S 1.6 cooled 6 melts of about 99 atoms (starting temperature 3700 to 4400 K) at 82 to 97 K/ps, with its pressure corrected to DFT's, to 45% of their starting temperature, and then to 300 K in a few ps. VASP, in r²SCAN+rVV10 without spin, then relaxed each glass's atoms and volume at 0 K. Springs kept the hot anions from pairing. So fast a quench leaves more disorder than a real glass has, and the composition may really crystallise or unmix.", "cell": "Number 5 of 6. One cell's values scatter about the glass's.", "atoms_in_the_cell": {"Al": 29, "Hf": 12, "N": 19, "O": 39}, "structure": {"method": "A learned potential's quench, last relaxed in r²SCAN+rVV10 by our DFT code.", "cubic_cell_side_angstrom": 10.464, "positions_angstrom": {"Al": [[10.37, 4.96, 9.82], [5.15, 1.47, 9.1], [5.85, 0.08, 1.23], [5.43, 7.64, 5.69], [7.0, 7.82, 10.3], [8.88, 10.05, 0.76], [4.39, 0.18, 6.48], [7.26, 3.93, 8.58], [10.11, 2.05, 4.77], [9.81, 8.02, 9.02], [2.69, 9.54, 0.55], [5.3, 4.75, 5.82], [1.36, 7.2, 4.04], [2.77, 8.27, 6.1], [9.48, 2.81, 0.87], [1.72, 1.9, 10.34], [1.55, 9.96, 8.2], [10.24, 9.59, 3.43], [2.14, 3.75, 5.37], [0.62, 7.59, 1.11], [0.46, 6.16, 6.93], [4.39, 8.77, 8.64], [7.44, 4.71, 0.77], [3.78, 5.45, 3.51], [4.09, 7.38, 0.88], [8.86, 6.86, 4.79], [7.7, 3.89, 3.6], [7.74, 6.69, 7.22], [1.58, 0.87, 5.79]], "Hf": [[7.39, 9.61, 4.06], [7.16, 2.15, 6.24], [9.76, 1.9, 8.26], [4.46, 3.74, 0.56], [7.28, 9.55, 7.5], [2.63, 3.58, 8.13], [4.84, 5.92, 8.48], [4.32, 9.5, 3.4], [4.94, 2.18, 3.79], [6.26, 6.43, 2.87], [0.44, 4.68, 2.67], [1.83, 1.77, 2.76]], "N": [[5.05, 6.16, 4.67], [5.99, 0.6, 3.06], [5.18, 7.54, 9.82], [4.16, 7.56, 7.19], [5.33, 10.29, 8.1], [7.96, 7.85, 8.68], [7.22, 7.95, 5.96], [6.11, 8.34, 3.18], [10.45, 1.53, 6.48], [6.54, 5.33, 7.41], [0.66, 0.58, 4.05], [9.96, 8.68, 0.24], [0.95, 3.24, 4.08], [3.46, 2.32, 9.59], [2.59, 10.06, 6.62], [8.71, 4.05, 10.04], [0.85, 2.96, 1.25], [4.49, 5.82, 1.82], [4.32, 9.36, 1.35]], "O": [[9.25, 6.21, 6.4], [9.17, 1.25, 0.25], [2.54, 2.34, 6.42], [1.92, 0.53, 1.09], [2.94, 8.23, 4.28], [0.32, 5.82, 0.89], [0.79, 3.56, 9.06], [3.72, 3.96, 4.54], [4.09, 4.52, 7.1], [0.29, 8.86, 7.86], [6.17, 2.54, 8.11], [5.05, 9.4, 5.38], [10.27, 6.19, 3.9], [6.31, 3.55, 4.88], [3.43, 4.95, 9.62], [5.68, 1.58, 0.31], [7.78, 5.65, 3.98], [1.45, 4.75, 6.65], [6.09, 4.49, 9.99], [2.88, 9.46, 9.28], [2.11, 5.77, 3.29], [7.51, 0.25, 5.78], [7.15, 9.53, 0.47], [8.32, 0.53, 8.22], [8.45, 3.25, 7.4], [1.33, 7.28, 5.86], [8.46, 2.56, 4.54], [3.37, 0.86, 3.92], [2.34, 7.77, 0.7], [3.7, 2.8, 2.19], [8.98, 3.89, 2.26], [7.37, 6.48, 1.02], [9.2, 8.58, 4.44], [0.79, 8.32, 2.75], [5.15, 1.6, 5.78], [6.48, 3.98, 2.19], [0.08, 6.32, 8.69], [1.01, 0.96, 9.02], [8.81, 10.16, 2.56]]}}, "density": {"method": "The volume that VASP's r²SCAN+rVV10 gave after the learned potential's quench.", "known_error": "It was 4% from the measured density (root mean square) in 45 oxide glasses and dense films.", "g_per_cm3": 5.53}, "thermal_conductivity": {"method": "Calculated by the harmonic theory of Allen and Feldman, in r²SCAN+rVV10 without spin, by our plane-wave PAW DFT code. That relaxed the cell's atoms again at its volume, to 0.003 eV/Å, and found its force constants by perturbation theory, at 500 eV and Γ. They were interpolated to 4×4×4 wavevectors, with the long-ranged forces of the Born charges. A mode's diffusivity sums its couplings to the others by the heat flux, and we gave that sum's delta function a Gaussian's standard deviation of 1.5 meV, which is four spacings of the lower half of the modes. The modes have Bose–Einstein statistics, and the structure is frozen at every temperature. Anharmonicity, the long free paths of sound waves, any electrons' heat and a film's interfaces are left out.", "known_error": "It usually reads low, and it failed its check on films. For about 55 bulk oxide glasses at room temperature, it gave a median 0.8 of the measured value, and 0.65 to 1.1 for eight in ten. About a quarter of those were measured as diffusivities, which we multiplied by our own heat capacities. For 19 oxide and nitride films the median was 0.8 too, but that range was 0.5 to 1.6, and it predicted the changes between one laboratory's films no better than assuming none. In–Zn and In–Ga–Zn oxides read 0.45 to 0.75, and no oxide of Hf or Zr could be checked. Other temperatures are nearly unchecked, and the cold values can be much lower still, as Si₃N₄'s was at 100 K.", "at_300_k_w_per_m_k": 0.988, "along_x_y_and_z_at_300_k_w_per_m_k": [0.981, 0.982, 1.0], "by_temperature_w_per_m_k": {"100 K": 0.377, "150 K": 0.59, "200 K": 0.761, "250 K": 0.891, "300 K": 0.988, "400 K": 1.11, "500 K": 1.19, "600 K": 1.23}}, "dielectric_response": {"method": "Perturbation theory in r²SCAN+rVV10 by our DFT code, on a shifted 2×2×2 mesh, with the ions' part from the harmonic modes at Γ. One soft mode can dominate that part in a cell.", "known_error": "These weren't themselves checked against measurements. In 356 oxide cells both constants were a median 2% above those of a method in VASP, whose static constant erred by about 25% against measured oxides. That one was 1.6 to 1.8 times too high for five of nine films with much La or Zr, and only 0.4 to 0.6 of the four highest measured constants, those of Nb₂O₅, SrTa₂O₆, LaLuO₃ and a bismuth borate.", "electronic_dielectric_constant": 3.95, "static_dielectric_constant": 18.3, "mean_born_charges_e": {"Al": 2.78, "Hf": 4.58, "N": -2.58, "O": -2.22}}, "run_times": ["r²SCAN+rVV10 relaxation, perturbation theory with a field and Allen–Feldman sums in our DFT code (99 atoms): 525 s on 16 vCPUs (AMD EPYC)."]}